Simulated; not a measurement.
{"formula": "ScMg3Ir8", "space_group": "P3m1", "property": "Mössbauer parameters", "of": {"nucleus": "193Ir"}, "method": {"name": "r²SCAN", "program": "dft", "known_error": "These runs use's own PAW data, which differ from the ground state's."}, "notes": ["Spin–orbit coupling is left out, which can move the gradients at and beside Ir. In our tests it moved some heavy elements' by next to nothing, and Bi's in Bi₂Se₃ by over half."], "structure": {"cell": {"a": 5.168, "c": 8.433}, "sites": [["Sc", "1a", 0, 0, 0], ["Mg", "1a", 0, 0, 0.3659], ["Mg", "1b", "1/3", "2/3", 0.4942], ["Mg", "1b", "1/3", "2/3", 0.8515], ["Ir", "1c", "2/3", "1/3", 0.4236], ["Ir", "1c", "2/3", "1/3", 0.9227], ["Ir", "3d", 0.495, 0.505, 0.1744], ["Ir", "3d", 0.8381, 0.1619, 0.6751]], "relaxed_in": "r²SCAN", "starting_structure": "a guess, made by putting other elements into another crystal's structure, and relaxing or resizing it with learned potentials"}, "values": {"sites": {"Ir1": {"isomer_shift_mm_per_s": 0.68, "quadrupole_splitting_mm_per_s": -3.08, "Vzz_1e21_V_per_m2": -20.0, "asymmetry": 0, "Vzz_axis": "along c"}, "Ir2": {"isomer_shift_mm_per_s": 0.84, "quadrupole_splitting_mm_per_s": -2.98, "Vzz_1e21_V_per_m2": -19.3, "asymmetry": 0, "Vzz_axis": "along c"}, "Ir3": {"isomer_shift_mm_per_s": 1.18, "quadrupole_splitting_mm_per_s": -2.29, "Vzz_1e21_V_per_m2": -14.8, "asymmetry": 0.05, "Vzz_axis": "at right angles to c"}, "Ir4": {"isomer_shift_mm_per_s": 1.1, "quadrupole_splitting_mm_per_s": -2.06, "Vzz_1e21_V_per_m2": -13.3, "asymmetry": 0.15, "Vzz_axis": "at right angles to c"}}, "mean_isomer_shift_mm_per_s": 1.05}, "ground_state": {"method": "r²SCAN", "program": "dft", "energy_above_hull_meV_per_atom": 0, "magnetic_order": "none"}, "notes_on_the_results": {"notes": ["The parameters are for atoms at rest. Velocities are for the γ ray of 73 keV. The splitting has the sign of eQVzz, for the ground level's tabulated quadrupole moment Q of +751 mb (Stone, IAEA, INDC(NDS)-0833, 2021). A site's number counts its element's sites in the structure's order.", "By Löwdin's projections in the DFT code, Ir1's d orbitals hold 8.08 electrons, and dxy + dx²−y² − (dxz + dyz)/2 − dz² is +0.30, with z along the axis of Vzz; Ir2's d orbitals hold 8.00 electrons, and dxy + dx²−y² − (dxz + dyz)/2 − dz² is +0.27, with z along the axis of Vzz; Ir3's d orbitals hold 8.06 electrons, and dxy + dx²−y² − (dxz + dyz)/2 − dz² is +0.29, with z along the axis of Vzz. These counts move charge from anions to cations, so they compare only between sites with like neighbours, and to about 0.03 electron. A positive imbalance makes Vzz more positive, but uneven p orbitals, which aren't counted, often outweigh it.", "The isomer shift is against Ir metal, from the density at the nucleus by a straight line that is fitted to the measured shifts of 7 sites. So few sites make the known error itself unsure, and five of them are complex ions, which we calculated in salts of our own choice."]}, "run_times": {"this_property": ["r²SCAN single point with electric field gradients (12 atoms, 1,176 k-points): 2.5 min on 4 vCPUs (Intel Xeon).", "r²SCAN single point with electric field gradients on a coarser k-mesh as a check (12 atoms, 576 k-points): 38 s on 4 vCPUs (Intel Xeon).", "r²SCAN single point (12 atoms, 576 k-points): 58 s on 4 vCPUs (AMD EPYC).", "Together these used 17 vCPU-minutes."]}}